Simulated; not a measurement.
{"formula": "PaSeBr2", "space_group": "P2_1/m", "property": "band gap", "method": {"name": "HSE06, without phonons or spin–orbit coupling", "program": "dft", "known_error": "We have no test on such magnets, and in our tests on four magnetic dioxides of actinides HSE06 missed the measured gap by 0.3 eV on average."}, "notes": ["Whether the gap is direct is judged in the zone of the magnetic cell, which is twice as large as the crystal's primitive cell and folds its bands.", "Spin–orbit coupling, which is left out, splits a partly filled f shell, and may change this gap markedly.", "The remaining notes are on the crystal's structure and ground state.", "Few compounds of Pa have been made, so a missing competing phase is likelier than usual.", "A partly filled 5f shell has several states in r²SCAN, and a calculation can end in one that is up to 0.1 eV per atom above the lowest, with another gap and another ranking of the magnetic orders.", "r²SCAN puts the filled 5f levels of protactinium too high and the empty ones too low, so the real gap may be much wider than r²SCAN's, as it was by 1.5 to 2 eV in our tests of three dioxides.", "r²SCAN+rVV10 can choose the wrong magnetic order, or give one to a crystal that really has none."], "caution": "The crystal's structure or ground state is in some doubt; see the notes after the results.", "values": {"band_gap_eV": 2.5, "gap_type": "direct", "least_direct_gap_eV": 2.5, "band_gap_with_spin_orbit_eV": null}, "structure": {"cell": {"a": 6.609, "b": 4.272, "c": 9.726, "beta": 90.54}, "sites": [["Pa", "2e", 0.1012, 0.25, 0.1796], ["Se", "2e", 0.7606, 0.25, 0.9902], ["Br", "2e", 0.0842, 0.25, 0.6633], ["Br", "2e", 0.4361, 0.25, 0.338]], "relaxed_in": "r²SCAN+rVV10", "starting_structure": "a calculated one from the Alexandria database"}, "ground_state": {"method": "r²SCAN+rVV10", "program": "dft", "energy_above_hull_meV_per_atom": 75, "band_gap_eV": 0.79, "band_gap_with_spin_orbit_eV": 0.63, "magnetic_order": "antiferromagnetic"}, "notes_on_the_results": {"notes": ["HSE06 with spin–orbit coupling isn't set up here for magnets. The change that the coupling makes in r²SCAN+rVV10 would leave a gap of 2.34 eV, but what it does to this partly filled shell there needn't hold in HSE06.", "The remaining notes are on the crystal's structure and ground state.", "The crystal's relaxation moved far from the starting structure.", "The ground state's moments on protactinium are the spins alone, without the orbital moments that spin–orbit coupling brings. The real moments on protactinium, and their order, may be quite different, or they may vanish."]}, "run_times": {"this_property": ["HSE06 single point with band energies, 2 runs (16 atoms, 18 k-points, bands at 7 k-points, spin-polarised): 8.9 to 11 min each on 32 vCPUs (Intel Xeon).", "PBEsol+U single point, 2 runs (16 atoms, 6 k-points, spin-polarised): 22 s to 2.5 min each on 4 vCPUs (Intel Xeon).", "PBEsol+U search for the lowest filling of the orbitals (16 atoms, 6 k-points, spin-polarised, light settings): 3.7 min on 4 vCPUs (Intel Xeon).", "Together these used 11 vCPU-hours."]}}